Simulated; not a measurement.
{"formula": "Hf2Sb", "space_group": "I4/mmm", "property": "altermagnetism and spin splitting", "method": {"name": "r²SCAN", "program": "dft", "known_error": "Its classing of a given order agreed with a second analysis for all 137 antiferromagnets in our tests, so it is as sure as the calculated order and structure."}, "notes": ["The values leave out spin–orbit coupling."], "caution": "The crystal's structure or ground state is in some doubt; see the notes after the results.", "values": {"is_altermagnet": false, "largest_spin_moment_within_a_sphere_μB": 0.16}, "structure": {"cell": {"a": 3.698, "c": 9.509}, "sites": [["Hf", "4e", 0, 0, 0.3379], ["Sb", "2a", 0, 0, 0]], "relaxed_in": "r²SCAN", "starting_structure": "a calculated one from the Alexandria database"}, "ground_state": {"method": "r²SCAN", "program": "dft", "energy_above_hull_meV_per_atom": 68, "magnetic_order": "antiferromagnetic"}, "notes_on_the_results": {"notes": ["In the calculated order, spins are parallel out to 3.08 Å, and opposed in all of the Hf–Hf pairs at 3.10 Å and in none at 3.70 Å. The real crystal's pattern can be another.", "It isn't an altermagnet, since a translation takes one spin's atoms to the other's, which makes the two spins' bands the same at every k-point. None of the orders that were searched is one.", "The remaining notes are on the crystal's structure and ground state.", "The crystal lies 68 meV per atom above another structure of this formula, one built by analogy with a form of Hf₂As, in space group Pnnm.", "Only some starts reach its moments, and DFT often gives such a metal moments that the real one lacks, so this one's may not be real."]}}